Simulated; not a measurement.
{"formula": "Sr2Ag2TeSeF2", "space_group": "P4mm", "property": "dielectric response", "method": {"name": "r²SCAN perturbation theory, at 0 K", "program": "dft", "known_error": "In our tests against measurements, in r²SCAN, electronic permittivities over 5, in transition metals' compounds, were typically 16% too high (12 crystals), and static ones under 20 in those compounds were 13% off (10, mostly measured at room temperature)."}, "notes": ["The indices and the reflectance, at normal incidence, hold well below the gap and above the vibrations, and the polarisability is by Clausius and Mossotti's relation. A single permittivity is a mean over directions, and the single index and the reflectance follow from the mean electronic permittivity. The principal indices are listed lowest first, and the birefringence is their spread.", "Tensors have x along a and y in the plane of a and b, and a Born tensor is that of the atom at its site's listed position, with a row for each direction of the field. An element's sites are numbered in the structure's order.", "The listed frequencies are harmonic, at Γ and transverse, with each degenerate set given once. Stability away from Γ wasn't calculated.", "The static permittivity is for a cell that keeps its shape, so it leaves out any part from a piezoelectric strain.", "The values leave out spin–orbit coupling.", "The remaining notes are on the crystal's structure and ground state.", "r²SCAN puts Cu's and Ag's filled d levels too high, so such a compound's gap is typically 0.6 to 1.1 eV too narrow, and can close.", "With spin–orbit coupling a gap in r²SCAN is usually too narrow, so it needn't be nearer the real one than the gap without."], "caution": "Some of these results are doubtful; see the notes after them.", "structure": {"cell": {"a": 4.245, "c": 9.521}, "sites": [["Ag", "2c", 0.5, 0, 0], ["Sr", "1a", 0, 0, 0.3356], ["Sr", "1b", 0.5, 0.5, 0.6172], ["Te", "1a", 0, 0, 0.794], ["Se", "1b", 0.5, 0.5, 0.1902], ["F", "2c", 0.5, 0, 0.4791]], "relaxed_in": "r²SCAN", "starting_structure": "a calculated one from the Open Quantum Materials Database"}, "values": {"static_permittivity": 14.2, "electronic_permittivity": 5.4, "ionic_permittivity": 8.83, "refractive_index": 2.32, "principal_refractive_indices": [2.135, 2.413, 2.413], "birefringence": 0.279, "reflectance_below_the_gap": 0.159, "electronic_polarisability_Å3_per_formula_unit": 24.4, "static_permittivity_tensor": [[14.8, 0, 0], [0, 14.8, 0], [0, 0, 13.0]], "electronic_permittivity_tensor": [[5.82, 0, 0], [0, 5.82, 0], [0, 0, 4.56]], "born_charges_e": [{"site": "Ag", "mean": 0.98, "tensor": [[1.06, 0, 0], [0, 1.24, 0], [0, 0, 0.63]]}, {"site": "Sr1", "mean": 2.91, "tensor": [[2.71, 0, 0], [0, 2.71, 0], [0, 0, 3.32]]}, {"site": "Sr2", "mean": 2.86, "tensor": [[2.65, 0, 0], [0, 2.65, 0], [0, 0, 3.3]]}, {"site": "Te", "mean": -1.96, "tensor": [[-2.23, 0, 0], [0, -2.23, 0], [0, 0, -1.41]]}, {"site": "Se", "mean": -2.25, "tensor": [[-2.57, 0, 0], [0, -2.57, 0], [0, 0, -1.61]]}, {"site": "F", "mean": -1.76, "tensor": [[-1.39, 0, 0], [0, -1.46, 0], [0, 0, -2.43]]}], "infrared_active_frequencies_cm-1": [47, 66, 84, 96, 108, 123, 127, 134, 164, 215, 272, 275], "permittivity_that_each_adds": [1.04, 0.0, 0.7, 3.15, 0.39, 0.76, 0.07, 0.46, 0.05, 1.33, 0.03, 0.82], "other_optical_frequencies_cm-1": [70, 222], "highest_polar_longitudinal_frequency_cm-1": 352}, "ground_state": {"method": "r²SCAN", "program": "dft", "energy_above_hull_meV_per_atom": 17, "magnetic_order": "none"}, "notes_on_the_results": {"notes": ["The k-mesh may be coarse for the vibrations. It wasn't refined further, since a small error in their forces would change the static permittivity by under 4%.", "Of the 8.83 that the ions add to the mean permittivity, 3.15 comes from the vibration at 96 cm⁻¹ (kinetic energy 31% Te, 28% Sr, 24% Se and 13% Ag), 1.33 from that at 215 cm⁻¹ (84% F and 16% Sr) and 1.04 from that at 47 cm⁻¹ (63% Ag and 26% Sr). The polar vibrations' mean frequency, weighted by what each adds and taken over inverse squares, is 91 cm⁻¹.", "The lowest optical vibration's kinetic energy is 63% Ag and 26% Sr, and the highest one's 84% F."]}, "run_times": {"this_property": ["r²SCAN DFPT Γ-point phonons, permittivity and Born charges with their ground state (8 atoms, 100 k-points, further k-points of its own for the field's response): 48 s on 16 vCPUs (Intel Xeon)."]}}